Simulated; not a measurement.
{"material": "amorphous La₀.₉Sc₀.₁O₁.₅ on Ga₂AsP", "family": "amorphous insulators on silicon, germanium and other cubic channels", "design": {"channel": "Ga2AsP", "host": "La", "guest": "Sc", "share": 0.1, "nitrogen": 0}, "what": "one periodic stack of amorphous La₀.₉Sc₀.₁O₁.₅ and Ga₂AsP(001), with two interfaces", "formula": "Ga48La40Sc4As20O78P20", "method": "A stack is periodic, with two abrupt interfaces on Ga₂AsP(001), and has no native oxide, interlayer, hydrogen or fixed charge. Both of the channel's faces end in Ga. The insulator has just enough extra anions to take the electrons of the faces' cut bonds. The channel is an unstrained, ordered cell of eight atoms, and not a random alloy. The insulator was melted and quenched between the faces by the learned potential PET-MAD, with every mass set to 25 u, under restraints that keep the channel whole, its back bonds free of anions, the anions apart and the film unpolarised. Then r²SCAN relaxed it for up to about eight steps at one k-point, with the channel's inner planes held, and lined up the two sides by the potentials at their atoms. The insulator's edges are medians over 6 cells of the glass alone, which PET-MAD quenched and r²SCAN relaxed. They are from PBE0 with 1/ε∞ of exact exchange, in one snapshot of PET-MAD's zero-point and 300 K vibrations. The channel's edges are HSE06's at r²SCAN's lattice, with the valence edge raised as spin–orbit coupling raises r²SCAN's. The code is our DFT code, but for the channel's lattice and spin–orbit shift and the glass's ε∞, which are VASP's.", "check_against_measurements": {"summary": "This method failed its check, against internal photoemission from one group on 12 channels and photoemission from seven groups on silicon. Between channels, a change in the insulator's conduction edge over the channel's valence edge was 0.68 eV off (root mean square), where 0.5 was allowed and predicting no change gives 0.70. A change of insulator was 0.69 eV off for electrons, against 0.64, and 0.87 for holes, against 0.92. Without silica, both were about twice as far off as predicting no change. Against internal photoemission, the conduction edges of insulators other than silica lay 0.5 eV too low on silicon, on average, and 0.5 eV too high on germanium. Barriers for holes were 0.7 eV too high on average, and Al₂O₃'s and HfO₂'s on silicon 0.9 to 2.3 eV too high. Nine of the alloy channels weren't compared, SiGe among them. The channel's gap, which the barrier for electrons subtracts, is unchecked, as are the density, the permittivity and the bonds.", "properties": {}}, "caveats": ["The potential feels no long-range field, and it sets where the ions near the interface end up, and so the interface's dipole. Melting eight pairs again in r²SCAN moved their mean barriers by up to 0.7 eV, and the standard errors leave that out.", "A stack has a gap if r²SCAN gives it over 0.3 eV at its one k-point. The others are averaged in, and the mean is unsound if they are the majority.", "By our own rule, a cell is partly crystallised if its cations' strongest Bragg peak is over half a perfect crystal's. Glassy ones have 0.15 to 0.4 of it, and some lie between.", "The hybrid's gaps of these glasses can miss those of real films by about 2 eV either way. Silica's is 9.9 eV against a measured 8.9 (Afanas'ev and Stesmans, 2000)."], "this_stack": {"electron_barrier_ev": 1.256, "hole_barrier_ev": 1.921, "r2scan_gap_at_one_k_point_ev": 1.868}, "mean_of_all_stacks": {"electron_barrier_ev": 1.452, "hole_barrier_ev": 1.725, "percent_with_a_gap": 90.0}, "partly_crystallised": false, "strongest_bragg_peak_of_the_cations": 0.398, "mean_atom_of_the_channel_faces": {"bonds_to_insulator_anions": 1.938, "bonds_to_insulator_cations": 0.0, "bonds_along_the_face": 0.0, "share_with_under_four_bonds": 0.062}, "largest_force_left_ev_angstrom": 0.149, "quench_ps": 14.1, "structure_from_learned_potential": {"lattice_angstrom": [[11.115, 0.0, 0.0], [0.0, 11.115, 0.0], [0.0, 0.0, 32.215]], "sites_fractional": [["Ga", 0.0186, 0.9964, 0.4302], ["Ga", 0.2089, 0.2357, 0.4332], ["Ga", 0.9987, 0.486, 0.4278], ["Ga", 0.2874, 0.7617, 0.4317], ["Ga", 0.4955, 0.9938, 0.4298], ["Ga", 0.7757, 0.2807, 0.4345], ["Ga", 0.5253, 0.5102, 0.4383], ["Ga", 0.7145, 0.7172, 0.4222], ["P", 0.1214, 0.3704, 0.3842], ["As", 0.3735, 0.1377, 0.392], ["P", 0.1365, 0.8675, 0.3894], ["As", 0.3847, 0.6137, 0.3898], ["P", 0.631, 0.378, 0.392], ["As", 0.8746, 0.1224, 0.3912], ["P", 0.6247, 0.8769, 0.388], ["As", 0.8802, 0.6275, 0.3878], ["Ga", 0.9992, 0.2442, 0.3441], ["Ga", 0.2501, 0.0041, 0.3468], ["Ga", 0.0093, 0.7548, 0.345], ["Ga", 0.2461, 0.4987, 0.3447], ["Ga", 0.5063, 0.2547, 0.3469], ["Ga", 0.7492, 0.0032, 0.3452], ["Ga", 0.502, 0.7471, 0.3445], ["Ga", 0.7464, 0.5005, 0.3452], ["P", 0.125, 0.125, 0.3019], ["As", 0.375, 0.375, 0.3019], ["P", 0.125, 0.625, 0.3019], ["As", 0.375, 0.875, 0.3019], ["P", 0.625, 0.125, 0.3019], ["As", 0.875, 0.375, 0.3019], ["P", 0.625, 0.625, 0.3019], ["As", 0.875, 0.875, 0.3019], ["Ga", 0.0044, 0.0, 0.2588], ["Ga", 0.2456, 0.25, 0.2588], ["Ga", 0.0044, 0.5, 0.2588], ["Ga", 0.2456, 0.75, 0.2588], ["Ga", 0.5044, 0.0, 0.2588], ["Ga", 0.7456, 0.25, 0.2588], ["Ga", 0.5044, 0.5, 0.2588], ["Ga", 0.7456, 0.75, 0.2588], ["P", 0.125, 0.375, 0.2156], ["As", 0.375, 0.125, 0.2156], ["P", 0.125, 0.875, 0.2156], ["As", 0.375, 0.625, 0.2156], ["P", 0.625, 0.375, 0.2156], ["As", 0.875, 0.125, 0.2156], ["P", 0.625, 0.875, 0.2156], ["As", 0.875, 0.625, 0.2156], ["Ga", 0.0044, 0.25, 0.1725], ["Ga", 0.2456, 0.0, 0.1725], ["Ga", 0.0044, 0.75, 0.1725], ["Ga", 0.2456, 0.5, 0.1725], ["Ga", 0.5044, 0.25, 0.1725], ["Ga", 0.7456, 0.0, 0.1725], ["Ga", 0.5044, 0.75, 0.1725], ["Ga", 0.7456, 0.5, 0.1725], ["P", 0.125, 0.125, 0.1294], ["As", 0.375, 0.375, 0.1294], ["P", 0.125, 0.625, 0.1294], ["As", 0.375, 0.875, 0.1294], ["P", 0.625, 0.125, 0.1294], ["As", 0.875, 0.375, 0.1294], ["P", 0.625, 0.625, 0.1294], ["As", 0.875, 0.875, 0.1294], ["Ga", 0.0017, 0.0044, 0.084], ["Ga", 0.2469, 0.2488, 0.0873], ["Ga", 0.0067, 0.5003, 0.0853], ["Ga", 0.2441, 0.7504, 0.0849], ["Ga", 0.511, 0.9948, 0.0865], ["Ga", 0.747, 0.2481, 0.0851], ["Ga", 0.5022, 0.5025, 0.086], ["Ga", 0.7521, 0.7457, 0.0841], ["P", 0.1403, 0.3841, 0.043], ["As", 0.3708, 0.1132, 0.046], ["P", 0.1207, 0.8729, 0.0392], ["As", 0.3733, 0.6272, 0.0395], ["P", 0.6204, 0.3721, 0.044], ["As", 0.8812, 0.1368, 0.0364], ["P", 0.6384, 0.8825, 0.0405], ["As", 0.8775, 0.613, 0.0376], ["Ga", 0.04, 0.2579, 0.9982], ["Ga", 0.2318, 0.0155, 0.9992], ["Ga", 0.9842, 0.7625, 0.9955], ["Ga", 0.2744, 0.4763, 0.9934], ["Ga", 0.4789, 0.2559, 0.0066], ["Ga", 0.7783, 0.9884, 0.9923], ["Ga", 0.5303, 0.7364, 0.0035], ["Ga", 0.729, 0.4934, 0.9966], ["O", 0.8277, 0.7073, 0.8688], ["Sc", 0.6508, 0.735, 0.6596], ["La", 0.2681, 0.7588, 0.9375], ["La", 0.886, 0.2317, 0.7165], ["O", 0.3982, 0.0597, 0.8713], ["O", 0.4414, 0.4487, 0.4822], ["O", 0.7971, 0.0398, 0.7049], ["O", 0.0153, 0.5606, 0.7657], ["La", 0.7185, 0.4784, 0.8298], ["La", 0.3579, 0.5235, 0.8487], ["O", 0.7361, 0.221, 0.4857], ["O", 0.5964, 0.8632, 0.8696], ["O", 0.7895, 0.7458, 0.6964], ["O", 0.448, 0.4998, 0.6109], ["O", 0.188, 0.3902, 0.651], ["La", 0.7357, 0.1626, 0.8123], ["O", 0.2245, 0.5432, 0.9438], ["O", 0.6393, 0.6206, 0.459], ["La", 0.6523, 0.7035, 0.9119], ["O", 0.9608, 0.6613, 0.5605], ["La", 0.4075, 0.8762, 0.8317], ["O", 0.6195, 0.1824, 0.6568], ["La", 0.7593, 0.8211, 0.8115], ["O", 0.5013, 0.4702, 0.7936], ["O", 0.7569, 0.4202, 0.946], ["O", 0.2015, 0.3298, 0.4799], ["La", 0.3714, 0.191, 0.8121], ["O", 0.7118, 0.6301, 0.7795], ["O", 0.5707, 0.1583, 0.7673], ["O", 0.4485, 0.87, 0.5655], ["O", 0.1085, 0.033, 0.7241], ["O", 0.9967, 0.5749, 0.6617], ["O", 0.0496, 0.7305, 0.9428], ["La", 0.0002, 0.2597, 0.508], ["O", 0.5454, 0.0433, 0.4809], ["La", 0.2789, 0.8925, 0.7241], ["O", 0.1577, 0.8758, 0.5553], ["La", 0.6362, 0.3918, 0.6277], ["La", 0.1547, 0.5295, 0.7082], ["O", 0.624, 0.6147, 0.979], ["La", 0.0251, 0.5229, 0.9135], ["O", 0.3741, 0.8934, 0.4466], ["La", 0.7736, 0.0093, 0.5037], ["O", 0.0817, 0.5637, 0.4684], ["O", 0.8386, 0.9966, 0.8395], ["O", 0.9455, 0.9045, 0.4703], ["La", 0.538, 0.3661, 0.9201], ["O", 0.6743, 0.2784, 0.8677], ["La", 0.8313, 0.5527, 0.721], ["O", 0.9656, 0.1886, 0.6451], ["O", 0.7478, 0.3631, 0.7672], ["O", 0.5636, 0.8649, 0.7746], ["La", 0.5091, 0.663, 0.7545], ["O", 0.66, 0.0447, 0.5664], ["O", 0.5445, 0.1888, 0.9589], ["La", 0.39, 0.6579, 0.5659], ["La", 0.1044, 0.7115, 0.811], ["La", 0.9528, 0.8881, 0.7078], ["O", 0.7893, 0.43, 0.5806], ["La", 0.7915, 0.069, 0.6263], ["O", 0.9629, 0.8436, 0.7795], ["La", 0.2065, 0.1665, 0.9082], ["O", 0.3711, 0.529, 0.7126], ["O", 0.8966, 0.3816, 0.4548], ["O", 0.2652, 0.1512, 0.6245], ["O", 0.9065, 0.3971, 0.8623], ["O", 0.2688, 0.7078, 0.4866], ["La", 0.587, 0.0028, 0.7154], ["La", 0.0615, 0.0347, 0.8098], ["La", 0.0863, 0.0695, 0.5944], ["O", 0.7343, 0.8149, 0.5295], ["O", 0.97, 0.9207, 0.631], ["La", 0.0585, 0.7537, 0.5061], ["O", 0.509, 0.2744, 0.583], ["La", 0.5247, 0.0051, 0.9264], ["O", 0.6446, 0.9109, 0.6379], ["O", 0.3974, 0.0353, 0.6883], ["O", 0.29, 0.6845, 0.6253], ["La", 0.9736, 0.3961, 0.6228], ["O", 0.1334, 0.7711, 0.6947], ["O", 0.136, 0.5291, 0.8507], ["O", 0.3565, 0.1394, 0.5395], ["O", 0.4886, 0.7638, 0.689], ["O", 0.2877, 0.0019, 0.789], ["O", 0.7499, 0.0396, 0.9379], ["Sc", 0.6236, 0.8643, 0.5756], ["O", 0.101, 0.8712, 0.8577], ["La", 0.7712, 0.6103, 0.5448], ["O", 0.3355, 0.7194, 0.8741], ["La", 0.0412, 0.369, 0.8062], ["O", 0.8149, 0.3883, 0.6736], ["La", 0.9365, 0.9096, 0.9023], ["O", 0.0881, 0.2865, 0.5694], ["O", 0.6079, 0.5526, 0.683], ["La", 0.4641, 0.0845, 0.6162], ["Sc", 0.4206, 0.6035, 0.6617], ["O", 0.0153, 0.1056, 0.8937], ["O", 0.0656, 0.3364, 0.7286], ["O", 0.0202, 0.3318, 0.9461], ["O", 0.2905, 0.9768, 0.9467], ["La", 0.0807, 0.7369, 0.6214], ["La", 0.5292, 0.3558, 0.7358], ["O", 0.1382, 0.138, 0.9782], ["La", 0.2134, 0.205, 0.696], ["O", 0.3092, 0.7286, 0.7808], ["La", 0.3288, 0.957, 0.5157], ["O", 0.384, 0.3635, 0.9757], ["O", 0.1716, 0.2146, 0.8314], ["O", 0.1081, 0.117, 0.4568], ["O", 0.3747, 0.3333, 0.8746], ["O", 0.9254, 0.0955, 0.5467], ["O", 0.6349, 0.6847, 0.5968], ["O", 0.487, 0.8018, 0.952], ["O", 0.3431, 0.279, 0.7459], ["O", 0.9298, 0.1886, 0.788], ["La", 0.8477, 0.241, 0.9151], ["O", 0.2483, 0.5182, 0.5461], ["La", 0.29, 0.3446, 0.5893], ["La", 0.527, 0.2367, 0.5139], ["Sc", 0.2529, 0.5024, 0.4868], ["O", 0.5638, 0.5446, 0.878], ["O", 0.8652, 0.8579, 0.9728]]}, "structure_after_r2scan": {"lattice_angstrom": [[11.115, 0.0, 0.0], [0.0, 11.115, 0.0], [0.0, 0.0, 32.215]], "sites_fractional": [["Ga", 0.0176, 0.993, 0.4324], ["Ga", 0.2225, 0.2266, 0.4303], ["Ga", 0.9869, 0.4708, 0.4282], ["Ga", 0.276, 0.7599, 0.4275], ["Ga", 0.4836, 0.9882, 0.4331], ["Ga", 0.759, 0.2728, 0.4349], ["Ga", 0.5305, 0.5144, 0.4376], ["Ga", 0.7197, 0.7231, 0.4248], ["P", 0.1208, 0.3649, 0.3851], ["As", 0.3782, 0.1306, 0.389], ["P", 0.131, 0.8695, 0.3873], ["As", 0.3855, 0.6137, 0.3888], ["P", 0.6294, 0.38, 0.3902], ["As", 0.8735, 0.1207, 0.3927], ["P", 0.6222, 0.878, 0.3903], ["As", 0.8812, 0.6258, 0.3892], ["Ga", 0.9975, 0.2416, 0.3446], ["Ga", 0.248, 0.0022, 0.3455], ["Ga", 0.0074, 0.7524, 0.3445], ["Ga", 0.2449, 0.4968, 0.3451], ["Ga", 0.5075, 0.255, 0.3459], ["Ga", 0.7484, 0.0021, 0.3462], ["Ga", 0.5029, 0.7479, 0.3448], ["Ga", 0.7461, 0.5009, 0.3451], ["P", 0.125, 0.125, 0.3019], ["As", 0.375, 0.375, 0.3019], ["P", 0.125, 0.625, 0.3019], ["As", 0.375, 0.875, 0.3019], ["P", 0.625, 0.125, 0.3019], ["As", 0.875, 0.375, 0.3019], ["P", 0.625, 0.625, 0.3019], ["As", 0.875, 0.875, 0.3019], ["Ga", 0.0044, 0.0, 0.2588], ["Ga", 0.2456, 0.25, 0.2588], ["Ga", 0.0044, 0.5, 0.2588], ["Ga", 0.2456, 0.75, 0.2588], ["Ga", 0.5044, 0.0, 0.2588], ["Ga", 0.7456, 0.25, 0.2588], ["Ga", 0.5044, 0.5, 0.2588], ["Ga", 0.7456, 0.75, 0.2588], ["P", 0.125, 0.375, 0.2156], ["As", 0.375, 0.125, 0.2156], ["P", 0.125, 0.875, 0.2156], ["As", 0.375, 0.625, 0.2156], ["P", 0.625, 0.375, 0.2156], ["As", 0.875, 0.125, 0.2156], ["P", 0.625, 0.875, 0.2156], ["As", 0.875, 0.625, 0.2156], ["Ga", 0.0044, 0.25, 0.1725], ["Ga", 0.2456, 0.0, 0.1725], ["Ga", 0.0044, 0.75, 0.1725], ["Ga", 0.2456, 0.5, 0.1725], ["Ga", 0.5044, 0.25, 0.1725], ["Ga", 0.7456, 0.0, 0.1725], ["Ga", 0.5044, 0.75, 0.1725], ["Ga", 0.7456, 0.5, 0.1725], ["P", 0.125, 0.125, 0.1294], ["As", 0.375, 0.375, 0.1294], ["P", 0.125, 0.625, 0.1294], ["As", 0.375, 0.875, 0.1294], ["P", 0.625, 0.125, 0.1294], ["As", 0.875, 0.375, 0.1294], ["P", 0.625, 0.625, 0.1294], ["As", 0.875, 0.875, 0.1294], ["Ga", 0.9998, 0.0055, 0.0839], ["Ga", 0.2431, 0.2514, 0.087], ["Ga", 0.0035, 0.5026, 0.0852], ["Ga", 0.2434, 0.7508, 0.0854], ["Ga", 0.508, 0.9977, 0.0868], ["Ga", 0.7443, 0.2511, 0.0853], ["Ga", 0.5002, 0.5043, 0.0865], ["Ga", 0.7491, 0.7467, 0.0845], ["P", 0.1351, 0.3873, 0.0435], ["As", 0.3662, 0.1147, 0.0468], ["P", 0.1177, 0.8705, 0.0416], ["As", 0.3715, 0.6273, 0.0416], ["P", 0.6153, 0.3737, 0.0452], ["As", 0.8767, 0.1401, 0.0382], ["P", 0.6341, 0.8829, 0.0427], ["As", 0.8667, 0.6099, 0.0386], ["Ga", 0.0307, 0.2607, 0.9992], ["Ga", 0.2238, 0.0149, 0.0014], ["Ga", 0.9757, 0.7607, 0.9995], ["Ga", 0.2679, 0.4851, 0.994], ["Ga", 0.4711, 0.2616, 0.0077], ["Ga", 0.7674, 0.9934, 0.9958], ["Ga", 0.5231, 0.7401, 0.0049], ["Ga", 0.7145, 0.4942, 0.9951], ["O", 0.7882, 0.7217, 0.8732], ["Sc", 0.6155, 0.7483, 0.6592], ["La", 0.2313, 0.7695, 0.9292], ["La", 0.8569, 0.2453, 0.7175], ["O", 0.3672, 0.0613, 0.8739], ["O", 0.4482, 0.4581, 0.4821], ["O", 0.7644, 0.0502, 0.71], ["O", 0.9758, 0.5622, 0.7675], ["La", 0.699, 0.477, 0.8281], ["La", 0.339, 0.5278, 0.8461], ["O", 0.6868, 0.2132, 0.4808], ["O", 0.5705, 0.8797, 0.8695], ["O", 0.751, 0.7635, 0.6975], ["O", 0.4113, 0.5196, 0.6134], ["O", 0.1497, 0.4065, 0.651], ["La", 0.7093, 0.1576, 0.8107], ["O", 0.2086, 0.5521, 0.9463], ["O", 0.6467, 0.6205, 0.4602], ["La", 0.5923, 0.7023, 0.9081], ["O", 0.9299, 0.6552, 0.5596], ["La", 0.3809, 0.8779, 0.8324], ["O", 0.581, 0.1971, 0.6593], ["La", 0.7299, 0.829, 0.8144], ["O", 0.484, 0.4708, 0.7925], ["O", 0.7404, 0.4068, 0.948], ["O", 0.2439, 0.3156, 0.4781], ["La", 0.3417, 0.1905, 0.8135], ["O", 0.6874, 0.6378, 0.782], ["O", 0.5352, 0.159, 0.7691], ["O", 0.4188, 0.8912, 0.5667], ["O", 0.0859, 0.0365, 0.7148], ["O", 0.9571, 0.593, 0.6614], ["O", 0.0216, 0.7208, 0.9455], ["La", 0.0304, 0.2727, 0.5029], ["O", 0.4982, 0.0446, 0.4859], ["La", 0.2495, 0.9004, 0.7241], ["O", 0.1509, 0.8188, 0.555], ["La", 0.5985, 0.4064, 0.6269], ["La", 0.1206, 0.5424, 0.7066], ["O", 0.6186, 0.6228, 0.9784], ["La", 0.0103, 0.5188, 0.9132], ["O", 0.3609, 0.887, 0.4467], ["La", 0.7695, 0.0217, 0.5054], ["O", 0.0719, 0.5183, 0.4738], ["O", 0.8146, 0.0047, 0.8452], ["O", 0.9441, 0.8965, 0.471], ["La", 0.5185, 0.3546, 0.9171], ["O", 0.6578, 0.2675, 0.8677], ["La", 0.7973, 0.5664, 0.7193], ["O", 0.9284, 0.2042, 0.6421], ["O", 0.7201, 0.3601, 0.766], ["O", 0.5318, 0.8698, 0.7765], ["La", 0.4852, 0.6648, 0.7551], ["O", 0.6603, 0.0505, 0.5675], ["O", 0.5283, 0.1861, 0.9609], ["La", 0.3325, 0.6895, 0.5715], ["La", 0.0783, 0.7151, 0.8048], ["La", 0.9243, 0.8972, 0.7107], ["O", 0.7477, 0.4485, 0.5813], ["La", 0.7508, 0.0817, 0.632], ["O", 0.9316, 0.8605, 0.7838], ["La", 0.1895, 0.1663, 0.9105], ["O", 0.3368, 0.5366, 0.7142], ["O", 0.8843, 0.3658, 0.4552], ["O", 0.2334, 0.1688, 0.6269], ["O", 0.8896, 0.3979, 0.8632], ["O", 0.2453, 0.6945, 0.4793], ["La", 0.5528, 0.0035, 0.7164], ["La", 0.0284, 0.038, 0.8194], ["La", 0.0528, 0.0978, 0.5973], ["O", 0.7057, 0.8276, 0.5271], ["O", 0.9397, 0.9336, 0.631], ["La", 0.0408, 0.7231, 0.503], ["O", 0.475, 0.2829, 0.5816], ["La", 0.5049, 0.0061, 0.9274], ["O", 0.6037, 0.9248, 0.6386], ["O", 0.3648, 0.0471, 0.6888], ["O", 0.2375, 0.6934, 0.635], ["La", 0.9344, 0.4156, 0.6201], ["O", 0.0976, 0.7664, 0.7149], ["O", 0.1176, 0.5377, 0.8498], ["O", 0.3093, 0.1349, 0.5438], ["O", 0.4535, 0.7777, 0.6906], ["O", 0.2466, 0.9953, 0.7908], ["O", 0.7352, 0.0367, 0.9415], ["Sc", 0.5965, 0.8786, 0.5739], ["O", 0.096, 0.8402, 0.8667], ["La", 0.7297, 0.6214, 0.5419], ["O", 0.3677, 0.7118, 0.8806], ["La", 0.0204, 0.3722, 0.806], ["O", 0.7804, 0.3998, 0.6732], ["La", 0.9072, 0.8917, 0.9064], ["O", 0.063, 0.309, 0.5698], ["O", 0.5759, 0.5685, 0.6838], ["La", 0.425, 0.0919, 0.6158], ["Sc", 0.3852, 0.6165, 0.6648], ["O", 0.003, 0.0875, 0.8967], ["O", 0.036, 0.3433, 0.7294], ["O", 0.0087, 0.3257, 0.9461], ["O", 0.2721, 0.9751, 0.9485], ["La", 0.0315, 0.748, 0.6173], ["La", 0.5027, 0.351, 0.7357], ["O", 0.1347, 0.1429, 0.9828], ["La", 0.1864, 0.2156, 0.6976], ["O", 0.2975, 0.7096, 0.7911], ["La", 0.2946, 0.9648, 0.5125], ["O", 0.3791, 0.3726, 0.9778], ["O", 0.1425, 0.2166, 0.835], ["O", 0.1239, 0.1076, 0.4559], ["O", 0.3508, 0.3322, 0.8741], ["O", 0.94, 0.1085, 0.535], ["O", 0.6087, 0.7029, 0.5965], ["O", 0.4678, 0.8121, 0.9569], ["O", 0.313, 0.285, 0.7495], ["O", 0.9074, 0.1891, 0.7894], ["La", 0.8322, 0.233, 0.9139], ["O", 0.2392, 0.5235, 0.5428], ["La", 0.2629, 0.3644, 0.5925], ["La", 0.4815, 0.2446, 0.5109], ["Sc", 0.26, 0.502, 0.4842], ["O", 0.5466, 0.5263, 0.8759], ["O", 0.8728, 0.8755, 0.98]]}, "definitions": "The barrier for holes is the channel's valence edge less the insulator's, and that for electrons is the insulator's conduction edge less the channel's. By our own rule, the glass's valence edge passes over one filled level for every 20 anions, which in oxides usually puts it 0.2 to 0.7 eV under the highest, and with nitrogen can put it further. Its conduction edge passes over up to as many empty levels that are spread over fewer than ten atoms.", "run_times": ["r²SCAN and HSE06 on the channel's crystal in our DFT code (8 atoms): 49 s on 16 vCPUs (AMD EPYC).", "melt, quench and vibrations of the glass with PET-MAD, 6 runs (95 atoms): 1,626 to 1,825 s each on 4 vCPUs (AMD EPYC).", "r²SCAN relaxation of the glass in our DFT code, 6 runs (95 atoms): 167 to 710 s each on 16 vCPUs (AMD EPYC, Intel Xeon).", "levels of the glass in our DFT code, once with HSE06 and twice with dielectric-dependent PBE0, 6 runs (95 atoms): 281 to 521 s each on 16 vCPUs (AMD EPYC).", "melt and quench of the insulator on the channel with PET-MAD, 10 runs (210 atoms): 858 to 1,467 s each on 16 vCPUs (AMD EPYC).", "r²SCAN relaxation of the stack in our DFT code, 10 runs (210 atoms): 253 to 633 s each on 16 vCPUs (AMD EPYC, Intel Xeon)."]}